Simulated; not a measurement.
{"formula": "C26H31N3O6", "space_group": "P1", "property": "orbital make-up of the electronic states", "method": {"name": "r²SCAN+rVV10, with Löwdin's projections of the states", "program": "our DFT code", "known_error": "In our tests on 61 crystals, our DFT code and VASP agreed within 0.05 eV on a centre and 1 point on a share nine times in ten, but another choice of orbitals often changes a share by 10 to 60% of itself, and typically moves a centre by 0.1 eV, or by 0.3 for an early metal's d and 0.7 for a metal's p."}, "notes": ["Our DFT code projects the states on free atoms' orbitals, made orthogonal by Löwdin's method, and our own script averages over energy, so counts and shares are approximate.", "A shell's centre is the mean energy of the middle 80% of its filled states, over all its element's atoms, and its marks are the means around their 10% and 90% points. Its count includes its share of the bonds, so a formally empty shell has one too.", "Energies are from the valence-band top, and states are counted down to −12 eV. A shell may have gaps between its marks, so its centre is a mean and needn't be a level. Weight in a distant band can pull a mark far out, and the centre too.", "The shares of the highest filled and the lowest empty state are means over any states that are degenerate with them. Those within 0.3 eV can differ, since a flatter band nearby can outweigh that state.", "The rest of the states lies in shells that aren't named, such as most elements' outer s, or in no orbital, as between the atoms.", "The remaining notes are on the crystal's structure and ground state.", "In a crystal of molecules, the gap in r²SCAN+rVV10 was typically 35 to 45% narrower than by G₀W₀ in our tests."], "caution": "Some of these results are doubtful; see the notes after them.", "values": {"filled_shells": {"C 2p": {"electrons_per_atom": 2.7, "centre_eV": -4.6, "lower_mark_eV": -8.6, "upper_mark_eV": -1.4}, "H 1s": {"electrons_per_atom": 0.7, "centre_eV": -4.69, "lower_mark_eV": -8.5, "upper_mark_eV": -2.8}, "O 2p": {"electrons_per_atom": 4.6, "centre_eV": -3.53, "lower_mark_eV": -7.4, "upper_mark_eV": -0.8}, "N 2p": {"electrons_per_atom": 3.5, "centre_eV": -5.53, "lower_mark_eV": -10.7, "upper_mark_eV": -0.6}}, "shares_within_0.3_eV_of_the_valence_band_top_percent": {"C 2p": 46, "O 2p": 30, "N 2p": 21, "H 1s": 1, "the rest": 2}, "shares_within_0.3_eV_of_the_conduction_band_bottom_percent": {"C 2p": 75, "O 2p": 19, "N 2p": 1, "the rest": 4}, "shares_of_the_highest_filled_state_percent": {"C 2p": 48, "O 2p": 28, "N 2p": 21, "H 1s": 1, "the rest": 2}, "shares_of_the_lowest_empty_state_percent": {"C 2p": 75, "O 2p": 18, "N 2p": 1, "H 1s": 1, "the rest": 5}}, "structure": {"cell": {"a": 8.76, "b": 9.146, "c": 9.341, "alpha": 109.93, "beta": 109.77, "gamma": 106.42}, "sites": [["C", "1a", 0, 0, 0], ["C", "1a", -0.0091, 0.1745, 0.5763], ["C", "1a", 0.0181, 0.1161, 0.6983], ["C", "1a", 0.1011, 0.1815, 0.4985], ["C", "1a", 0.1524, 0.5284, 0.959], ["C", "1a", 0.1601, 0.0717, 0.7453], ["C", "1a", 0.24, 0.1333, 0.5432], ["C", "1a", 0.2714, 0.081, 0.6692], ["C", "1a", 0.3411, 0.8982, 0.0251], ["C", "1a", 0.4082, 0.6753, 0.8468], ["C", "1a", 0.4204, 0.7704, 0.0218], ["C", "1a", 0.401, 0.5356, 0.4332], ["C", "1a", 0.4421, 0.7032, 0.4582], ["C", "1a", 0.5324, 0.5034, 0.5348], ["C", "1a", 0.6133, 0.8645, 0.1704], ["C", "1a", 0.6216, 0.4305, 0.1186], ["C", "1a", 0.6119, 0.8365, 0.5911], ["C", "1a", 0.6922, 0.0195, 0.639], ["C", "1a", 0.7018, 0.6359, 0.6696], ["C", "1a", 0.7368, 0.8054, 0.7021], ["C", "1a", 0.8134, 0.4693, 0.237], ["C", "1a", 0.8184, 0.3684, 0.3364], ["C", "1a", 0.8389, 0.2736, 1.0011], ["C", "1a", 0.8949, 0.0999, 0.7809], ["C", "1a", 0.9305, 0.6628, 0.3615], ["C", "1a", 0.9519, 0.8633, 0.0528], ["H", "1a", 0.0045, 0.771, 0.0113], ["H", "1a", 0.016, 0.9295, 0.1939], ["H", "1a", 0.0691, 0.6892, 0.4421], ["H", "1a", 0.0775, 0.2228, 0.4005], ["H", "1a", 0.1849, 0.0304, 0.8427], ["H", "1a", 0.2169, 0.3836, 0.0802], ["H", "1a", 0.2051, 0.8351, 0.9155], ["H", "1a", 0.2677, 0.605, 0.7429], ["H", "1a", 0.3234, 0.1347, 0.48], ["H", "1a", 0.2698, 0.4278, 0.3333], ["H", "1a", 0.3373, 0.9558, 0.1464], ["H", "1a", 0.3824, 0.0476, 0.7083], ["H", "1a", 0.3468, 0.7314, 0.376], ["H", "1a", 0.429, 1.0029, 0.0165], ["H", "1a", 0.4639, 0.5824, 0.8454], ["H", "1a", 0.4855, 0.77, 0.8206], ["H", "1a", 0.5026, 0.3707, 0.5082], ["H", "1a", 0.5313, 0.2916, 0.0422], ["H", "1a", 0.569, 0.4937, 0.1985], ["H", "1a", 0.616, 0.9332, 0.293], ["H", "1a", 0.622, 0.483, 0.0297], ["H", "1a", 0.6693, 0.7737, 0.1792], ["H", "1a", 0.6984, 0.9594, 0.15], ["H", "1a", 0.7465, 0.2285, 0.2492], ["H", "1a", 0.754, 0.4014, 0.4161], ["H", "1a", 0.8005, 0.6047, 0.7429], ["H", "1a", 0.8059, 0.7895, -0.0033], ["H", "1a", 0.8751, 0.7081, 0.4467], ["H", "1a", 0.884, 0.2136, 0.5426], ["H", "1a", 0.9349, 0.7368, 0.2916], ["H", "1a", 0.9588, 0.4052, 0.4235], ["O", "1a", 0.0399, 0.54, 0.8498], ["O", "1a", 0.1314, 0.1439, 0.1028], ["O", "1a", 0.3289, 0.6404, 0.0628], ["O", "1a", 0.6269, 0.0991, 0.579], ["O", "1a", 0.7003, 0.1456, 0.9484], ["O", "1a", 0.9086, 0.4306, 0.1343], ["N", "1a", 0.1168, 0.3971, 1.0001], ["N", "1a", 0.8914, 0.9618, 0.8335], ["N", "1a", 0.9448, 0.267, 0.9194]], "relaxed_in": "r²SCAN+rVV10", "starting_structure": "a measured one from the Crystallography Open Database"}, "ground_state": {"method": "r²SCAN+rVV10", "program": "our DFT code", "energy_above_hull_meV_per_atom": 176, "magnetic_order": "none"}, "notes_on_the_results": {"notes": ["What a shell has below the lowest energy that is counted, as in the 2s bands of N, O and F, is left out, so its count can be short. That limit may run through a band here, so the marks and centres of N 2p may depend on it.", "The remaining notes are on the crystal's structure and ground state.", "The crystal's relaxation moved far from the starting structure.", "Its volume ends 6% smaller than in the measured structure from which it began. The calculation leaves out thermal and zero-point expansion."]}, "run_times": {"this_property": ["Our DFT code, r²SCAN+rVV10 single point with density of states (66 atoms, 4×4×4 k-mesh, 8×8×8 k-mesh for the density of states): 7.6 min on 16 vCPUs (AMD EPYC)."]}}